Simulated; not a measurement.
{"formula": "Ba2SeS", "space_group": "R-3m", "property": "point defect", "of": {"defect": "La on Ba's site"}, "method": {"name": "r²SCAN+rVV10 supercell at one k-point, searched from several starting structures in PBEsol, corrected for its size, and set against HSE06's band edges", "program": "VASP 6.6.1, with our DFT code for the band edges and the permittivity, and pydefect 0.10.1 for the correction"}, "notes": ["Charges from +1 to −1 were calculated, in a supercell of 48 atoms whose images lie 12.2 Å apart. There, at one mean-value k-point, away from Γ, VASP relaxed ten defect structures with PBEsol, and then, with r²SCAN+rVV10, the best at each charge that the defect held. A relaxation stops, often at its first step in the second functional, once it is predicted to gain under 4 meV more in the first or 8 meV in the second, and that gain is counted. One that runs out of steps may have up to 50 meV left. The size correction (after Kumagai and Oba) uses a static permittivity of 12.3 to 12.4 by axis.", "The remaining notes are on the crystal's structure and ground state.", "The gap in r²SCAN+rVV10 is typically 20 to 30% too narrow, by our tests."], "caution": "Some of these results are doubtful; see the notes after them.", "values": {"host_band_gap_eV": 2.9, "stable_charges": [1, 0], "further_charges_may_be_stable": true, "transition_levels": [{"charges": "+1/0", "above_valence_band_eV": 2.87, "below_conduction_band_eV": 0.04, "kind": "shallow donor"}], "formation_energy_with_fermi_level_at_valence_band_top_eV": {"+1": -2.43, "0": 0.43}, "formation_energy_with_fermi_level_in_mid_gap_eV": -0.98, "growth_for_these_energies": {"favours_the_defect": "most", "chemical_potentials_from_elements_at_0_K_eV": {"La": -0.04, "Ba": 0.0}, "in_equilibrium_with": ["solid BaS from the Materials Project", "solid LaS from the Materials Project"]}}, "structure": {"cell": {"a": 4.595, "c": 22.526}, "sites": [["Ba", "6c", 0, 0, 0.2473], ["Se", "3a", 0, 0, 0], ["S", "3b", 0, 0, 0.5]], "relaxed_in": "r²SCAN+rVV10", "starting_structure": "a calculated one from the Alexandria database"}, "ground_state": {"method": "r²SCAN+rVV10", "program": "our DFT code", "energy_above_hull_meV_per_atom": 4, "magnetic_order": "none"}, "notes_on_the_results": {"notes": ["Aligned by the mean electrostatic potential, HSE06's valence-band top lies 0.35 eV below r²SCAN+rVV10's, and its conduction-band bottom 0.28 eV above r²SCAN+rVV10's, whose gap is 2.27 eV with the supercell's settings. Unless it is said below, a deep level stays put while those edges move, so its depth changes by that edge's shift.", "The level (+1/0) is shallow: no deeper state of its electron was found by a search that began in PBEsol, and a hydrogen-like model with a calculated band mass of 0.41 free-electron masses binds it by roughly 0.036 eV.", "At a charge of +1, it has 3 S at 2.97 Å and 3 Se at 3.09 Å, where Ba had 3 S at 3.21 Å and 3 Se at 3.29 Å.", "These energies put the crystal 4 meV per atom above its competing phases of other formulas, which is within the functional's error, so it is taken as level with them, which narrows the chemical potentials' range or fixes them.", "Where La has a partly filled d or f shell, its levels are less sure, since r²SCAN misplaces such a shell. At a charge of −1 the extra electrons spread widely from each of the search's usual starting structures that settled in PBEsol, whose conduction band lies too low. So four distorted starting structures were relaxed again at a k-point where that band lies 0.28 eV higher. None gave a settled structure with those electrons localised in the gap. A DX centre isn't ruled out.", "With the Fermi level less than 2.43 eV above the valence-band top its energy is below zero, so it would form until it had pushed the Fermi level back.", "Only the nearest neighbours are listed, so longer bonds may be left out. HSE06 often makes so wide a gap too narrow, by a few tenths of an eV or, in the widest, by over 2 eV, so levels may lie further from one edge or both than is given, and one just inside the true gap may be missed. The edges' error also passes into the formation energies of charged states, and of those with a shallow or localised carrier."], "on_the_method": {"known_error": "Twenty donors' levels were 0.15 eV from measured ones on average, but the seven deeper than 0.1 eV were 0.4 off and the worst 1.4; formation energies were 0.5 eV off for Schottky and Frenkel pairs, nearly all in halides, and a like calculation of neutral oxygen vacancies was 0.8 eV off."}}, "run_times": {"this_property": ["Our DFT code, r²SCAN single point, 2 runs (4 atoms): 4 s (64 k-points) and 5 s (256 k-points) on 4 vCPUs (AMD EPYC).", "Our DFT code, r²SCAN single point with band energies, 2 runs (4 atoms, 64 k-points): 5 s (bands at 9 k-points) and 6 s (bands at 48 k-points) on 4 vCPUs (AMD EPYC).", "Our DFT code, HSE06 single point (4 atoms, 64 k-points): 10 s on 16 vCPUs (Intel Xeon).", "Our DFT code, r²SCAN single point with band energies (4 atoms, 196 k-points, bands at 4 k-points): 10 s on 4 vCPUs (Intel Xeon).", "Our DFT code, r²SCAN DFPT Γ-point phonons, permittivity and Born charges with their ground state (4 atoms, 108 k-points, further k-points of its own for the field's response): 57 s on 4 vCPUs (Intel Xeon).", "pydefect, finite-size charge corrections, 10 runs: 2 to 3 s each on 4 vCPUs (AMD EPYC), summing to 21 s.", "Its runs, timed or not, include those on the perfect crystal, and any on an element, but not those behind its hull of competing phases."]}}